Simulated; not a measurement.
{"material": "amorphous Bi₆₅Ta₂₁Zr₁₄ oxide", "family": "optical oxide films and glasses", "design": {"base": "Bi", "second": "Ta", "second_percent": 21, "third": "Zr", "third_percent": 14, "fourth": null, "fourth_percent": 0}, "nominal_atomic_percent": {"Bi": 23.38, "O": 64.03, "Ta": 7.55, "Zr": 5.04}, "method": "One cell of this glass, which learned potentials quenched from the melt and DFT then relaxed. One cell's values scatter about the glass's. Springs kept the hot anions from pairing. So fast a quench leaves more disorder than a real glass has, and the composition may really crystallise or unmix. VASP then calculated the cells in r²SCAN+rVV10 at one k-point, without spin. A cell counts as relaxed if no force is over 0.15 eV/Å. A learned potential proposes how the ions follow a strain or a field, and directions in which it slides are pinned. That can leave one cell's modulus a fifth too high. The moduli are Voigt's averages, an upper bound. Neighbours are counted within 1.32 times the cation's usual distance to its three nearest anions, and their means are over the cations. The mean bond length averages each kind of bond's median. The formation energy is from the elements' crystals and molecules, whose runs had their own cutoff and k-meshes, with no correction. The electrons' responses are plain r²SCAN's. The spectrum is of independent electrons on a finer mesh, with the empty bands raised by HSE06's shift. Tauc's line is fitted where α is 30,000 to 200,000 per cm, and no gap is given where it ends well below the cells' lowest transitions. The index is at 633 nm, from ε∞ in a finite field, with that spectrum's dispersion.", "check_against_measurements": {"summary": "Against measurements on dense films and bulk glasses of oxides and oxynitrides, this method's mean error, and its root-mean-square error in a change, were: density 1% low and 5% (45 cases); Young's modulus 18% low and 21% (29 cases); index 1% high and 3% (34 cases); dielectric constant κ 3% low and 37% (76 cases); Tauc gap 13% low and 23% (31 cases, and 1 with no value). Over amorphous materials of all sorts, they were 1% high and 2% for 50 bond lengths, and 1% high and 13% for 53 coordination numbers. No formation energy or thermal conductivity was compared.", "properties": {"density": {"bar": "met", "least_change_taken_as_resolved": "12%"}, "Young's modulus": {"bar": "missed, with an error in a change of 21% (23% among films), against a bar of 11% and 64% for predicting no change", "least_change_taken_as_resolved": "26%"}, "refractive index": {"bar": "missed, with an error in a change of 4.1% among films, against a bar of 3.5% and 19% for predicting no change", "least_change_taken_as_resolved": "7%"}, "dielectric constant κ": {"bar": "missed, with an error in a change of 37% (45% among films), against a bar of 15% and 90% for predicting no change", "least_change_taken_as_resolved": "57%"}, "Tauc gap": {"bar": "missed, with an error in a change of 23%, against a bar of 9% and 39% for predicting no change", "least_change_taken_as_resolved": "26%"}, "mean bond length": {"bar": "missed, with an error in a change of 2.7% among films, against a bar of 2% and 22% for predicting no change", "least_change_taken_as_resolved": "4%"}, "mean coordination number": {"bar": "missed, with an error in a change of 13% (15% among films), against a bar of 10% and 69% for predicting no change", "least_change_taken_as_resolved": "17%"}}}, "atoms_in_the_cell": {"Bi": 24, "O": 66, "Ta": 8, "Zr": 5}, "density_g_per_cm3": 8.2, "youngs_modulus_gpa": 61.358, "mean_coordination": 5.703, "mean_bond_length_angstrom": 2.224, "formation_energy_ev_per_atom": -2.136, "bulk_modulus_gpa": 48.472, "shear_modulus_gpa": 23.8, "electronic_dielectric_constant": 5.14, "hse06_gap_between_levels_at_gamma_ev": 3.774, "failures": [], "structure_from_the_learned_potential": {"cubic_cell_side_angstrom": 11.811, "positions_angstrom": {"Bi": [[5.345, 10.759, 3.672], [0.808, 7.591, 7.046], [5.549, 4.958, 5.664], [6.223, 3.553, 10.229], [9.917, 5.668, 2.494], [2.583, 2.422, 10.405], [4.922, 7.549, 0.965], [11.562, 3.81, 8.084], [1.034, 4.433, 4.71], [11.687, 7.025, 10.617], [1.037, 4.331, 1.111], [2.762, 8.614, 9.949], [7.727, 11.391, 9.811], [7.53, 11.024, 6.358], [2.034, 0.233, 2.201], [0.105, 11.214, 8.266], [1.004, 8.385, 1.778], [10.686, 10.767, 3.835], [9.326, 5.764, 5.987], [7.826, 2.206, 4.542], [9.761, 2.422, 10.829], [6.041, 7.393, 8.781], [8.875, 8.517, 0.532], [3.682, 1.714, 5.44]], "O": [[7.466, 9.291, 7.573], [3.249, 11.783, 4.073], [7.383, 3.72, 5.925], [4.192, 10.265, 9.197], [1.708, 9.504, 7.246], [9.9, 10.531, 7.966], [0.429, 11.528, 5.888], [2.953, 7.739, 2.495], [1.856, 7.633, 11.735], [8.11, 6.494, 8.045], [11.449, 8.26, 8.833], [6.656, 11.581, 11.647], [11.181, 3.453, 5.732], [10.921, 5.787, 4.377], [5.738, 3.043, 0.431], [2.765, 4.54, 2.474], [4.014, 3.734, 6.663], [3.896, 11.335, 1.335], [10.353, 5.588, 9.091], [6.691, 5.828, 10.178], [9.326, 3.213, 3.35], [11.43, 1.041, 3.705], [3.481, 11.795, 6.762], [7.934, 6.481, 4.592], [1.291, 10.476, 0.665], [2.329, 6.884, 8.63], [1.792, 8.353, 4.883], [10.706, 3.523, 0.792], [11.122, 8.914, 11.516], [1.46, 3.942, 9.343], [1.583, 2.255, 5.326], [3.958, 3.912, 9.719], [10.582, 10.169, 1.863], [11.437, 0.825, 1.055], [6.428, 0.751, 2.17], [1.075, 10.443, 3.501], [0.1, 6.132, 1.677], [9.173, 11.092, 11.693], [9.605, 6.461, 11.626], [3.611, 2.213, 1.45], [11.517, 1.519, 7.651], [4.867, 5.493, 1.003], [5.95, 0.272, 5.172], [0.266, 3.318, 2.794], [8.478, 4.116, 10.57], [1.258, 4.929, 6.983], [9.175, 0.497, 2.871], [4.089, 9.435, 5.087], [10.084, 7.743, 6.428], [8.0, 1.607, 9.873], [3.47, 6.16, 5.25], [7.032, 7.473, 1.423], [5.297, 3.747, 3.584], [7.667, 10.034, 2.133], [8.552, 8.026, 9.953], [8.898, 1.784, 0.838], [5.396, 7.627, 3.564], [7.209, 9.637, 4.709], [6.11, 0.236, 8.116], [4.556, 7.699, 10.511], [2.569, 1.195, 8.769], [9.534, 1.232, 5.622], [4.604, 1.139, 10.341], [4.944, 5.887, 7.785], [11.4, 11.792, 10.305], [9.404, 7.774, 2.596]], "Ta": [[4.463, 3.906, 1.937], [4.265, 0.132, 8.575], [11.292, 10.917, 0.155], [11.424, 1.529, 5.696], [8.682, 5.968, 9.948], [3.57, 7.725, 4.296], [8.009, 11.725, 1.423], [10.436, 2.138, 2.226]], "Zr": [[7.445, 8.047, 3.441], [3.115, 4.946, 8.111], [5.069, 0.918, 0.574], [9.309, 8.571, 8.075], [2.159, 10.349, 5.406]]}}, "structure_relaxed_by_dft": {"cubic_cell_side_angstrom": 11.732, "positions_angstrom": {"Bi": [[5.308, 10.681, 3.61], [0.787, 7.546, 7.007], [5.535, 4.98, 5.682], [6.169, 3.514, 10.111], [9.815, 5.602, 2.425], [2.523, 2.291, 10.356], [4.841, 7.525, 0.991], [11.451, 3.82, 8.044], [1.044, 4.447, 4.658], [11.638, 6.959, 10.534], [1.067, 4.295, 1.096], [2.73, 8.611, 9.908], [7.712, 11.24, 9.703], [7.472, 10.998, 6.312], [2.002, 0.246, 2.187], [0.108, 11.133, 8.23], [0.936, 8.323, 1.791], [10.584, 10.685, 3.854], [9.277, 5.675, 5.949], [7.759, 2.239, 4.514], [9.77, 2.332, 10.707], [6.011, 7.418, 8.743], [8.786, 8.463, 0.521], [3.707, 1.754, 5.326]], "O": [[7.391, 9.208, 7.48], [3.22, 11.697, 4.03], [7.426, 3.785, 5.936], [4.276, 10.083, 8.973], [1.755, 9.463, 7.233], [9.72, 10.526, 8.033], [0.376, 11.423, 5.867], [2.897, 7.669, 2.502], [1.86, 7.57, 11.682], [8.037, 6.445, 7.946], [11.362, 8.307, 8.797], [6.638, 11.529, 11.584], [11.087, 3.47, 5.721], [10.854, 5.74, 4.298], [5.693, 3.012, 0.415], [2.767, 4.517, 2.542], [4.03, 3.663, 6.68], [3.877, 11.234, 1.309], [10.326, 5.663, 8.956], [6.636, 5.753, 10.11], [9.261, 3.245, 3.314], [11.359, 1.023, 3.705], [3.471, 0.032, 6.655], [7.876, 6.403, 4.55], [1.303, 10.394, 0.654], [2.284, 6.841, 8.667], [1.739, 8.281, 4.888], [10.644, 3.524, 0.794], [11.053, 8.848, 11.46], [1.435, 3.881, 9.327], [1.564, 2.253, 5.305], [3.921, 3.818, 9.682], [10.48, 10.149, 1.846], [11.38, 0.834, 1.053], [6.382, 0.743, 2.183], [1.04, 10.362, 3.487], [0.095, 6.092, 1.626], [9.129, 11.009, 11.559], [9.55, 6.409, 11.498], [3.591, 2.195, 1.497], [11.436, 1.521, 7.626], [4.787, 5.45, 0.948], [5.882, 0.323, 5.115], [0.296, 3.263, 2.789], [8.495, 4.047, 10.358], [1.266, 4.922, 6.964], [9.097, 0.534, 2.893], [4.049, 9.369, 5.054], [10.068, 7.716, 6.379], [8.029, 1.542, 9.715], [3.421, 6.079, 5.265], [6.981, 7.388, 1.417], [5.35, 3.757, 3.58], [7.635, 9.963, 2.116], [8.392, 7.981, 9.863], [8.847, 1.767, 0.818], [5.34, 7.549, 3.559], [7.122, 9.579, 4.67], [6.079, 0.276, 7.989], [4.544, 7.701, 10.485], [2.453, 0.964, 8.76], [9.453, 1.252, 5.605], [4.564, 1.082, 10.236], [4.883, 5.871, 7.767], [11.373, 0.069, 10.259], [9.353, 7.743, 2.581]], "Ta": [[4.463, 3.887, 1.951], [4.244, 0.075, 8.463], [11.226, 10.836, 0.143], [11.356, 1.547, 5.677], [8.616, 5.904, 9.842], [3.518, 7.649, 4.295], [7.971, 11.664, 1.4], [10.379, 2.121, 2.224]], "Zr": [[7.398, 7.98, 3.429], [3.085, 4.9, 8.104], [5.043, 0.909, 0.561], [9.246, 8.519, 8.022], [2.14, 10.297, 5.378]]}}, "run_times": ["melt and quench on the learned potential PET-MAD-S 1.6 (with VASP's single points, to correct its pressure), 6 runs (97 to 103 atoms): 7,046 to 11,569 s each on 4 vCPUs (AMD EPYC).", "r²SCAN+rVV10 relaxation in VASP, 6 runs (97 to 103 atoms): 821 to 4,029 s each on 16 vCPUs (AMD EPYC).", "r²SCAN response to a field in VASP, 3 runs (103 atoms): 2,188 to 5,756 s each on 16 vCPUs (AMD EPYC).", "r²SCAN response to a field in VASP (again, by damped steps, as the Born charges had missed their sum rule), with no result: 6,790 s on 16 vCPUs (AMD EPYC).", "r²SCAN+rVV10 elastic constants in VASP, 6 runs (97 to 103 atoms): 980 to 1,805 s each on 16 vCPUs (AMD EPYC).", "HSE06 levels in VASP, 4 runs (97 to 103 atoms): 373 to 424 s each on 16 vCPUs (AMD EPYC).", "r²SCAN optical spectrum in VASP, 4 runs (97 to 103 atoms): 936 to 1,445 s each on 16 vCPUs (AMD EPYC).", "r²SCAN response to a field in VASP, with no result: 8,979 s on 16 vCPUs (AMD EPYC).", "r²SCAN response to a field in VASP (again, by damped steps, as the Born charges had missed their sum rule), 2 runs (103 atoms): 4,037 to 4,209 s each on 16 vCPUs (AMD EPYC).", "r²SCAN+rVV10 force constants in VASP (103 atoms): 745 s on 16 vCPUs (AMD EPYC)."]}